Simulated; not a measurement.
{"material": "amorphous Hf₀.₉La₀.₁O₁.₉₅ on Si", "family": "amorphous insulators on silicon, germanium and other cubic channels", "design": {"channel": "Si", "host": "Hf", "guest": "La", "share": 0.1, "nitrogen": 0}, "what": "one periodic stack of amorphous Hf₀.₉La₀.₁O₁.₉₅ and Si(001), with two interfaces", "formula": "Hf33La4O88Si88", "method": "A stack is periodic, with two abrupt interfaces on Si(001), and has no native oxide, interlayer, hydrogen or fixed charge. The insulator has just enough extra anions to take the electrons of the faces' cut bonds. The insulator was melted and quenched between the faces by the learned potential PET-MAD, with every mass set to 25 u, under restraints that keep the channel whole, its back bonds free of anions, the anions apart and the film unpolarised. Then r²SCAN relaxed it for up to about eight steps at one k-point, with the channel's inner planes held, and lined up the two sides by the potentials at their atoms. The insulator's edges are medians over 6 cells of the glass alone, which PET-MAD quenched and r²SCAN relaxed. They are from PBE0 with 1/ε∞ of exact exchange, in one snapshot of PET-MAD's zero-point and 300 K vibrations. The channel's edges are HSE06's at r²SCAN's lattice, with the valence edge raised as spin–orbit coupling raises r²SCAN's. The code is our DFT code, but for the channel's lattice and spin–orbit shift and the glass's ε∞, which are VASP's.", "check_against_measurements": {"summary": "This method failed its check, against internal photoemission from one group on 12 channels and photoemission from seven groups on silicon. Between channels, a change in the insulator's conduction edge over the channel's valence edge was 0.68 eV off (root mean square), where 0.5 was allowed and predicting no change gives 0.70. A change of insulator was 0.69 eV off for electrons, against 0.64, and 0.87 for holes, against 0.92. Without silica, both were about twice as far off as predicting no change. Against internal photoemission, the conduction edges of insulators other than silica lay 0.5 eV too low on silicon, on average, and 0.5 eV too high on germanium. Barriers for holes were 0.7 eV too high on average, and Al₂O₃'s and HfO₂'s on silicon 0.9 to 2.3 eV too high. Nine of the alloy channels weren't compared, SiGe among them. The channel's gap, which the barrier for electrons subtracts, is unchecked, as are the density, the permittivity and the bonds.", "properties": {}}, "caveats": ["The potential feels no long-range field, and it sets where the ions near the interface end up, and so the interface's dipole. Melting eight pairs again in r²SCAN moved their mean barriers by up to 0.7 eV, and the standard errors leave that out.", "A stack has a gap if r²SCAN gives it over 0.3 eV at its one k-point. The others are averaged in, and the mean is unsound if they are the majority.", "By our own rule, a cell is partly crystallised if its cations' strongest Bragg peak is over half a perfect crystal's. Glassy ones have 0.15 to 0.4 of it, and some lie between.", "The hybrid's gaps of these glasses can miss those of real films by about 2 eV either way. Silica's is 9.9 eV against a measured 8.9 (Afanas'ev and Stesmans, 2000)."], "against_photoemission": "This very pair wasn't compared. In the check's HfO₂ on Si, the insulator's conduction edge over the channel's valence edge is 0.65 eV below the median of 3 series of measurements (whose values span 0.1 eV), and the barrier for holes is 1.12 eV above the median of 6 series of measurements (whose values span 0.6 eV). In the check's Hf₀.₉Si₀.₁O₂ on Si, the insulator's conduction edge over the channel's valence edge is 0.25 eV below one group's measured value, and the barrier for holes is 0.63 eV above one group's measured value. This design may miss by another amount.", "this_stack": {"electron_barrier_ev": 1.908, "hole_barrier_ev": 3.051, "r2scan_gap_at_one_k_point_ev": 1.272}, "mean_of_all_stacks": {"electron_barrier_ev": 1.667, "hole_barrier_ev": 3.292, "percent_with_a_gap": 100.0}, "partly_crystallised": false, "strongest_bragg_peak_of_the_cations": 0.332, "mean_atom_of_the_channel_faces": {"bonds_to_insulator_anions": 2.062, "bonds_to_insulator_cations": 0.0, "bonds_along_the_face": 0.0, "share_with_under_four_bonds": 0.0}, "largest_force_left_ev_angstrom": 0.083, "quench_ps": 13.8, "structure_from_learned_potential": {"lattice_angstrom": [[10.88, 0.0, 0.0], [0.0, 10.88, 0.0], [0.0, 0.0, 29.361]], "sites_fractional": [["Si", 0.9625, 0.9685, 0.4627], ["Si", 0.2732, 0.2576, 0.4626], ["Si", 0.9735, 0.4812, 0.4588], ["Si", 0.2635, 0.7846, 0.4676], ["Si", 0.4731, 0.9936, 0.4622], ["Si", 0.7631, 0.278, 0.4653], ["Si", 0.4719, 0.4723, 0.4611], ["Si", 0.7703, 0.7476, 0.4641], ["Si", 0.1202, 0.3639, 0.4191], ["Si", 0.3742, 0.1262, 0.4118], ["Si", 0.1197, 0.8775, 0.4183], ["Si", 0.3634, 0.6265, 0.4216], ["Si", 0.6188, 0.3718, 0.4158], ["Si", 0.8665, 0.1248, 0.4199], ["Si", 0.6225, 0.8707, 0.4226], ["Si", 0.8758, 0.624, 0.4124], ["Si", 0.9968, 0.2433, 0.3715], ["Si", 0.2445, 0.999, 0.3699], ["Si", 0.0032, 0.751, 0.3697], ["Si", 0.2438, 0.4981, 0.373], ["Si", 0.5009, 0.2485, 0.3682], ["Si", 0.7431, 0.9979, 0.3729], ["Si", 0.4972, 0.7469, 0.3737], ["Si", 0.7458, 0.4981, 0.3697], ["Si", 0.125, 0.125, 0.3242], ["Si", 0.375, 0.375, 0.3242], ["Si", 0.125, 0.625, 0.3242], ["Si", 0.375, 0.875, 0.3242], ["Si", 0.625, 0.125, 0.3242], ["Si", 0.875, 0.375, 0.3242], ["Si", 0.625, 0.625, 0.3242], ["Si", 0.875, 0.875, 0.3242], ["Si", 0.0, 0.0, 0.2779], ["Si", 0.25, 0.25, 0.2779], ["Si", 0.0, 0.5, 0.2779], ["Si", 0.25, 0.75, 0.2779], ["Si", 0.5, 0.0, 0.2779], ["Si", 0.75, 0.25, 0.2779], ["Si", 0.5, 0.5, 0.2779], ["Si", 0.75, 0.75, 0.2779], ["Si", 0.125, 0.375, 0.2316], ["Si", 0.375, 0.125, 0.2316], ["Si", 0.125, 0.875, 0.2316], ["Si", 0.375, 0.625, 0.2316], ["Si", 0.625, 0.375, 0.2316], ["Si", 0.875, 0.125, 0.2316], ["Si", 0.625, 0.875, 0.2316], ["Si", 0.875, 0.625, 0.2316], ["Si", 0.0, 0.25, 0.1853], ["Si", 0.25, 0.0, 0.1853], ["Si", 0.0, 0.75, 0.1853], ["Si", 0.25, 0.5, 0.1853], ["Si", 0.5, 0.25, 0.1853], ["Si", 0.75, 0.0, 0.1853], ["Si", 0.5, 0.75, 0.1853], ["Si", 0.75, 0.5, 0.1853], ["Si", 0.125, 0.125, 0.139], ["Si", 0.375, 0.375, 0.139], ["Si", 0.125, 0.625, 0.139], ["Si", 0.375, 0.875, 0.139], ["Si", 0.625, 0.125, 0.139], ["Si", 0.875, 0.375, 0.139], ["Si", 0.625, 0.625, 0.139], ["Si", 0.875, 0.875, 0.139], ["Si", 0.0066, 0.9994, 0.0919], ["Si", 0.2512, 0.2481, 0.0936], ["Si", 0.0013, 0.5023, 0.0908], ["Si", 0.2498, 0.7488, 0.0902], ["Si", 0.5044, 0.0017, 0.0907], ["Si", 0.7489, 0.2523, 0.091], ["Si", 0.4985, 0.5044, 0.0907], ["Si", 0.751, 0.7494, 0.0931], ["Si", 0.1307, 0.3723, 0.0476], ["Si", 0.3806, 0.1355, 0.0451], ["Si", 0.1332, 0.8793, 0.0419], ["Si", 0.3775, 0.6305, 0.0414], ["Si", 0.6275, 0.3833, 0.0431], ["Si", 0.8879, 0.1336, 0.0478], ["Si", 0.6328, 0.8732, 0.045], ["Si", 0.8802, 0.6362, 0.0445], ["Si", 0.0102, 0.255, 0.997], ["Si", 0.29, 0.9842, 0.0], ["Si", 0.9785, 0.7864, 0.9963], ["Si", 0.2597, 0.4846, 0.9997], ["Si", 0.475, 0.2874, 0.9976], ["Si", 0.7777, 0.9938, 0.0052], ["Si", 0.506, 0.758, 0.9946], ["Si", 0.7366, 0.5315, 0.9994], ["Hf", 0.7205, 0.4939, 0.5414], ["O", 0.3926, 0.3333, 0.7106], ["O", 0.0037, 0.2519, 0.8725], ["O", 0.1978, 0.23, 0.7174], ["La", 0.5842, 0.7917, 0.5737], ["O", 0.3232, 0.1354, 0.6524], ["O", 0.7657, 0.27, 0.8819], ["O", 0.7791, 0.276, 0.7905], ["O", 0.5377, 0.2364, 0.8614], ["O", 0.1695, 0.5312, 0.9603], ["O", 0.6679, 0.4898, 0.7782], ["Hf", 0.0629, 0.4653, 0.5682], ["O", 0.9324, 0.5201, 0.7731], ["O", 0.4664, 0.4207, 0.8163], ["Hf", 0.3636, 0.8755, 0.9118], ["O", 0.4093, 0.8934, 0.9872], ["Hf", 0.498, 0.4525, 0.7459], ["O", 0.2431, 0.1702, 0.5052], ["Hf", 0.2774, 0.319, 0.651], ["O", 0.5026, 0.748, 0.9363], ["O", 0.2082, 0.7649, 0.5181], ["O", 0.2751, 0.993, 0.8647], ["O", 0.9158, 0.2905, 0.707], ["Hf", 0.4114, 0.3578, 0.8966], ["O", 0.557, 0.1063, 0.6953], ["Hf", 0.6588, 0.388, 0.8359], ["O", 0.7453, 0.2992, 0.6328], ["O", 0.8077, 0.5183, 0.6739], ["O", 0.0548, 0.1569, 0.6494], ["O", 0.5198, 0.2472, 0.9461], ["Hf", 0.6829, 0.1916, 0.5821], ["O", 0.0211, 0.2823, 0.5671], ["Hf", 0.8135, 0.4323, 0.7368], ["O", 0.4254, 0.4406, 0.6345], ["O", 0.4909, 0.9307, 0.8038], ["Hf", 0.4116, 0.4591, 0.5672], ["O", 0.3778, 0.8809, 0.4752], ["O", 0.5978, 0.3879, 0.5774], ["O", 0.0358, 0.7476, 0.7773], ["Hf", 0.6882, 0.1543, 0.7387], ["O", 0.1052, 0.3991, 0.6375], ["O", 0.2357, 0.5214, 0.5614], ["O", 0.3109, 0.5146, 0.883], ["Hf", 0.3742, 0.1406, 0.7259], ["O", 0.5531, 0.5678, 0.696], ["O", 0.5817, 0.7118, 0.8509], ["Hf", 0.4315, 0.6068, 0.8385], ["O", 0.8633, 0.1276, 0.5975], ["O", 0.0611, 0.7612, 0.8643], ["O", 0.2632, 0.0221, 0.9465], ["Hf", 0.9057, 0.402, 0.9018], ["O", 0.7043, 0.0725, 0.9674], ["Hf", 0.6586, 0.8788, 0.8263], ["O", 0.5186, 0.0019, 0.8886], ["O", 0.8452, 0.4064, 0.4782], ["Hf", 0.1708, 0.6428, 0.9052], ["O", 0.3639, 0.9548, 0.6966], ["Hf", 0.3626, 0.117, 0.5575], ["La", 0.5039, 0.7774, 0.7233], ["Hf", 0.8364, 0.9481, 0.6331], ["O", 0.0937, 0.972, 0.7106], ["O", 0.535, 0.5115, 0.51], ["O", 0.5668, 0.8374, 0.6521], ["O", 0.5146, 0.1758, 0.7743], ["Hf", 0.1924, 0.9713, 0.6515], ["O", 0.6702, 0.008, 0.6039], ["Hf", 0.4961, 0.0073, 0.6417], ["O", 0.0157, 0.0122, 0.8738], ["O", 0.6246, 0.6313, 0.9861], ["O", 0.6807, 0.8037, 0.7649], ["O", 0.8867, 0.9064, 0.9797], ["Hf", 0.88, 0.1391, 0.836], ["O", 0.4124, 0.6166, 0.7709], ["Hf", 0.0408, 0.1488, 0.7212], ["O", 0.4955, 0.0734, 0.508], ["O", 0.0047, 0.0299, 0.5096], ["O", 0.035, 0.5287, 0.5049], ["O", 0.3665, 0.3869, 0.9738], ["O", 0.5087, 0.1671, 0.5981], ["O", 0.9882, 0.0867, 0.7842], ["O", 0.0131, 0.9458, 0.6139], ["O", 0.2916, 0.2312, 0.8767], ["Hf", 0.6266, 0.4514, 0.6482], ["O", 0.2321, 0.8027, 0.6365], ["Hf", 0.2325, 0.7047, 0.5806], ["O", 0.3703, 0.369, 0.4816], ["O", 0.0927, 0.1745, 0.9619], ["Hf", 0.1496, 0.1263, 0.9002], ["O", 0.8018, 0.8005, 0.5906], ["O", 0.4133, 0.6529, 0.5783], ["O", 0.3122, 0.2973, 0.5808], ["Hf", 0.948, 0.6371, 0.8239], ["O", 0.7406, 0.0351, 0.7898], ["O", 0.8734, 0.4746, 0.5808], ["La", 0.1767, 0.8875, 0.805], ["O", 0.2914, 0.0767, 0.7822], ["O", 0.4177, 0.9446, 0.584], ["Hf", 0.6563, 0.641, 0.9133], ["Hf", 0.9364, 0.2922, 0.6353], ["O", 0.6809, 0.5934, 0.6006], ["O", 0.7776, 0.5121, 0.9455], ["Hf", 0.4248, 0.0904, 0.8303], ["Hf", 0.8673, 0.6558, 0.6247], ["O", 0.7738, 0.0166, 0.8748], ["O", 0.2424, 0.7739, 0.9417], ["O", 0.7316, 0.6626, 0.5083], ["O", 0.0448, 0.6396, 0.599], ["O", 0.0259, 0.5287, 0.8759], ["O", 0.7192, 0.2548, 0.5178], ["O", 0.7583, 0.7849, 0.9141], ["O", 0.5559, 0.4861, 0.8889], ["O", 0.867, 0.8579, 0.4774], ["O", 0.8139, 0.0467, 0.697], ["O", 0.8713, 0.7886, 0.6729], ["Hf", 0.6436, 0.1286, 0.9085], ["Hf", 0.0379, 0.0949, 0.5695], ["O", 0.9295, 0.3472, 0.966], ["O", 0.3129, 0.7453, 0.8571], ["O", 0.7901, 0.5147, 0.8589], ["O", 0.8439, 0.7974, 0.8332], ["La", 0.8817, 0.8719, 0.7459], ["Hf", 0.9177, 0.8575, 0.8962], ["O", 0.0032, 0.7382, 0.9445], ["O", 0.6467, 0.3425, 0.7115], ["O", 0.2069, 0.0435, 0.5837]]}, "structure_after_r2scan": {"lattice_angstrom": [[10.88, 0.0, 0.0], [0.0, 10.88, 0.0], [0.0, 0.0, 29.361]], "sites_fractional": [["Si", 0.9631, 0.9709, 0.4622], ["Si", 0.2731, 0.26, 0.4629], ["Si", 0.9711, 0.4789, 0.4605], ["Si", 0.2637, 0.7837, 0.4672], ["Si", 0.4721, 0.9932, 0.4623], ["Si", 0.7629, 0.2743, 0.4657], ["Si", 0.4723, 0.4739, 0.4616], ["Si", 0.7694, 0.7526, 0.4637], ["Si", 0.1181, 0.3643, 0.4199], ["Si", 0.3736, 0.1277, 0.4124], ["Si", 0.1196, 0.8775, 0.4185], ["Si", 0.364, 0.627, 0.4217], ["Si", 0.6186, 0.3709, 0.4169], ["Si", 0.8678, 0.1261, 0.4192], ["Si", 0.6216, 0.8728, 0.4223], ["Si", 0.8754, 0.6241, 0.414], ["Si", 0.9976, 0.2441, 0.371], ["Si", 0.2448, 0.9994, 0.37], ["Si", 0.0026, 0.7501, 0.3699], ["Si", 0.2437, 0.4977, 0.3731], ["Si", 0.501, 0.2484, 0.3682], ["Si", 0.7437, 0.9982, 0.3725], ["Si", 0.4973, 0.7476, 0.3734], ["Si", 0.7461, 0.4978, 0.3703], ["Si", 0.125, 0.125, 0.3242], ["Si", 0.375, 0.375, 0.3242], ["Si", 0.125, 0.625, 0.3242], ["Si", 0.375, 0.875, 0.3242], ["Si", 0.625, 0.125, 0.3242], ["Si", 0.875, 0.375, 0.3242], ["Si", 0.625, 0.625, 0.3242], ["Si", 0.875, 0.875, 0.3242], ["Si", 0.0, 0.0, 0.2779], ["Si", 0.25, 0.25, 0.2779], ["Si", 0.0, 0.5, 0.2779], ["Si", 0.25, 0.75, 0.2779], ["Si", 0.5, 0.0, 0.2779], ["Si", 0.75, 0.25, 0.2779], ["Si", 0.5, 0.5, 0.2779], ["Si", 0.75, 0.75, 0.2779], ["Si", 0.125, 0.375, 0.2316], ["Si", 0.375, 0.125, 0.2316], ["Si", 0.125, 0.875, 0.2316], ["Si", 0.375, 0.625, 0.2316], ["Si", 0.625, 0.375, 0.2316], ["Si", 0.875, 0.125, 0.2316], ["Si", 0.625, 0.875, 0.2316], ["Si", 0.875, 0.625, 0.2316], ["Si", 0.0, 0.25, 0.1853], ["Si", 0.25, 0.0, 0.1853], ["Si", 0.0, 0.75, 0.1853], ["Si", 0.25, 0.5, 0.1853], ["Si", 0.5, 0.25, 0.1853], ["Si", 0.75, 0.0, 0.1853], ["Si", 0.5, 0.75, 0.1853], ["Si", 0.75, 0.5, 0.1853], ["Si", 0.125, 0.125, 0.139], ["Si", 0.375, 0.375, 0.139], ["Si", 0.125, 0.625, 0.139], ["Si", 0.375, 0.875, 0.139], ["Si", 0.625, 0.125, 0.139], ["Si", 0.875, 0.375, 0.139], ["Si", 0.625, 0.625, 0.139], ["Si", 0.875, 0.875, 0.139], ["Si", 0.0066, 0.9988, 0.0924], ["Si", 0.2518, 0.2468, 0.0942], ["Si", 0.0018, 0.5008, 0.0916], ["Si", 0.2504, 0.7473, 0.0909], ["Si", 0.5049, 0.0, 0.0912], ["Si", 0.7504, 0.2502, 0.0917], ["Si", 0.499, 0.503, 0.0913], ["Si", 0.7516, 0.748, 0.0934], ["Si", 0.1295, 0.3696, 0.0487], ["Si", 0.3791, 0.1316, 0.0457], ["Si", 0.1316, 0.8762, 0.043], ["Si", 0.3769, 0.628, 0.0421], ["Si", 0.627, 0.3792, 0.0444], ["Si", 0.8871, 0.1309, 0.0479], ["Si", 0.6313, 0.8702, 0.0456], ["Si", 0.8798, 0.6319, 0.045], ["Si", 0.0117, 0.2516, 0.9983], ["Si", 0.2882, 0.9793, 0.0012], ["Si", 0.977, 0.7826, 0.9979], ["Si", 0.2592, 0.4808, 0.0015], ["Si", 0.4745, 0.2831, 0.9995], ["Si", 0.7762, 0.9898, 0.0065], ["Si", 0.5051, 0.754, 0.9956], ["Si", 0.7339, 0.5278, 0.0012], ["Hf", 0.7199, 0.5025, 0.5421], ["O", 0.3918, 0.33, 0.7118], ["O", 0.0019, 0.2478, 0.8738], ["O", 0.1978, 0.2245, 0.7195], ["La", 0.5817, 0.7944, 0.5738], ["O", 0.3251, 0.1338, 0.6541], ["O", 0.7638, 0.263, 0.8834], ["O", 0.7755, 0.2705, 0.7922], ["O", 0.5352, 0.2328, 0.8631], ["O", 0.1694, 0.5243, 0.9615], ["O", 0.6667, 0.484, 0.7794], ["Hf", 0.0611, 0.4638, 0.5704], ["O", 0.9281, 0.5162, 0.7751], ["O", 0.4655, 0.4156, 0.8165], ["Hf", 0.3603, 0.87, 0.9132], ["O", 0.408, 0.8893, 0.9881], ["Hf", 0.4975, 0.449, 0.7467], ["O", 0.2449, 0.1726, 0.5059], ["Hf", 0.2791, 0.3162, 0.6522], ["O", 0.502, 0.7443, 0.9376], ["O", 0.2084, 0.7608, 0.5178], ["O", 0.2645, 0.9831, 0.8656], ["O", 0.916, 0.2868, 0.7093], ["Hf", 0.4094, 0.3514, 0.8988], ["O", 0.5553, 0.0984, 0.6983], ["Hf", 0.6573, 0.3823, 0.8369], ["O", 0.7464, 0.2971, 0.6338], ["O", 0.8063, 0.5172, 0.6757], ["O", 0.0535, 0.151, 0.6522], ["O", 0.5188, 0.2424, 0.9481], ["Hf", 0.6843, 0.1901, 0.5822], ["O", 0.0198, 0.2806, 0.5695], ["Hf", 0.8128, 0.428, 0.7377], ["O", 0.4301, 0.437, 0.6349], ["O", 0.4844, 0.9238, 0.8078], ["Hf", 0.4119, 0.4589, 0.5677], ["O", 0.377, 0.8807, 0.4761], ["O", 0.6033, 0.3865, 0.5765], ["O", 0.0384, 0.7415, 0.7789], ["Hf", 0.6868, 0.149, 0.7408], ["O", 0.1047, 0.3945, 0.6397], ["O", 0.235, 0.5191, 0.565], ["O", 0.3081, 0.5061, 0.8837], ["Hf", 0.3724, 0.136, 0.7281], ["O", 0.5519, 0.564, 0.6969], ["O", 0.5797, 0.7048, 0.8522], ["Hf", 0.4304, 0.5987, 0.8397], ["O", 0.8636, 0.1247, 0.5989], ["O", 0.0608, 0.7559, 0.8656], ["O", 0.2579, 0.0136, 0.9476], ["Hf", 0.9028, 0.3959, 0.9033], ["O", 0.7025, 0.0668, 0.9683], ["Hf", 0.6553, 0.8713, 0.826], ["O", 0.5062, 0.0021, 0.8922], ["O", 0.8417, 0.4049, 0.4808], ["Hf", 0.1703, 0.6354, 0.9065], ["O", 0.3599, 0.9507, 0.6981], ["Hf", 0.3624, 0.1171, 0.558], ["La", 0.5028, 0.7716, 0.7221], ["Hf", 0.8366, 0.9469, 0.6345], ["O", 0.0914, 0.9676, 0.7121], ["O", 0.5349, 0.5134, 0.5107], ["O", 0.565, 0.8365, 0.6521], ["O", 0.5108, 0.1697, 0.777], ["Hf", 0.19, 0.9701, 0.6525], ["O", 0.6698, 0.008, 0.6061], ["Hf", 0.4959, 0.0084, 0.6426], ["O", 0.0032, 0.0108, 0.879], ["O", 0.623, 0.628, 0.9872], ["O", 0.6772, 0.8001, 0.7647], ["O", 0.8851, 0.9019, 0.9813], ["Hf", 0.8761, 0.1326, 0.8387], ["O", 0.4102, 0.6148, 0.7722], ["Hf", 0.0408, 0.1445, 0.724], ["O", 0.4954, 0.0691, 0.5091], ["O", 0.0075, 0.0319, 0.5091], ["O", 0.0372, 0.5226, 0.5064], ["O", 0.3666, 0.3831, 0.9761], ["O", 0.5095, 0.1666, 0.5987], ["O", 0.9833, 0.0833, 0.7864], ["O", 0.0129, 0.9444, 0.6141], ["O", 0.2926, 0.2213, 0.8777], ["Hf", 0.6283, 0.4484, 0.6485], ["O", 0.2294, 0.8021, 0.6366], ["Hf", 0.2312, 0.7033, 0.5809], ["O", 0.3694, 0.3721, 0.4825], ["O", 0.096, 0.1722, 0.9633], ["Hf", 0.1458, 0.1199, 0.9012], ["O", 0.8014, 0.7999, 0.5923], ["O", 0.4127, 0.6522, 0.5786], ["O", 0.3133, 0.2964, 0.5822], ["Hf", 0.9472, 0.6328, 0.8256], ["O", 0.7378, 0.0278, 0.7904], ["O", 0.8714, 0.479, 0.5812], ["La", 0.1957, 0.867, 0.8028], ["O", 0.2877, 0.0706, 0.7839], ["O", 0.4149, 0.9444, 0.5856], ["Hf", 0.6545, 0.634, 0.9144], ["Hf", 0.9378, 0.286, 0.6376], ["O", 0.6788, 0.5948, 0.602], ["O", 0.7732, 0.5038, 0.9474], ["Hf", 0.4178, 0.0885, 0.833], ["Hf", 0.867, 0.6557, 0.6264], ["O", 0.7623, 0.0092, 0.8749], ["O", 0.2438, 0.7633, 0.9437], ["O", 0.7282, 0.6712, 0.509], ["O", 0.044, 0.6385, 0.6008], ["O", 0.023, 0.5232, 0.8775], ["O", 0.723, 0.2318, 0.5166], ["O", 0.7596, 0.7747, 0.9156], ["O", 0.5513, 0.4803, 0.8901], ["O", 0.8661, 0.8622, 0.478], ["O", 0.8139, 0.0442, 0.6987], ["O", 0.872, 0.7881, 0.6746], ["Hf", 0.6389, 0.1223, 0.91], ["Hf", 0.0369, 0.0935, 0.5696], ["O", 0.93, 0.343, 0.9672], ["O", 0.3112, 0.7366, 0.8585], ["O", 0.7862, 0.5089, 0.8609], ["O", 0.8416, 0.7898, 0.8339], ["La", 0.8842, 0.8706, 0.7478], ["Hf", 0.9175, 0.8501, 0.8977], ["O", 0.004, 0.7341, 0.9464], ["O", 0.6453, 0.3391, 0.7124], ["O", 0.2061, 0.0479, 0.5855]]}, "definitions": "The barrier for holes is the channel's valence edge less the insulator's, and that for electrons is the insulator's conduction edge less the channel's. By our own rule, the glass's valence edge passes over one filled level for every 20 anions, which in oxides usually puts it 0.2 to 0.7 eV under the highest, and with nitrogen can put it further. Its conduction edge passes over up to as many empty levels that are spread over fewer than ten atoms.", "run_times": ["r²SCAN and HSE06 on the channel's crystal in our DFT code (8 atoms): 26 s on 16 vCPUs (Intel Xeon).", "melt, quench and vibrations of the glass with PET-MAD, 6 runs (106 atoms): 1,339 to 1,938 s each on 4 vCPUs (AMD EPYC).", "r²SCAN relaxation of the glass in our DFT code, 6 runs (106 atoms): 173 to 441 s each on 16 vCPUs (AMD EPYC, Intel Xeon).", "levels of the glass in our DFT code, once with HSE06 and twice with dielectric-dependent PBE0, 6 runs (106 atoms): 516 to 2,639 s each on 16 vCPUs (AMD EPYC, Intel Xeon).", "melt and quench of the insulator on the channel with PET-MAD, 10 runs (213 atoms): 608 to 1,658 s each on 16 vCPUs (AMD EPYC, Intel Xeon).", "r²SCAN relaxation of the stack in our DFT code, 10 runs (213 atoms): 136 to 218 s each on 16 vCPUs (AMD EPYC)."]}